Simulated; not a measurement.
{"formula": "Bi2Ti4O11", "space_group": "C2/c", "property": "point defect", "of": {"defect": "O vacancy", "site": ["O", "8f", 0.1839, 0.259, 0.7228]}, "method": {"name": "r²SCAN supercell at one k-point, searched from several starting structures in PBEsol, corrected for its size, and set against HSE06's band edges", "program": "VASP 6.6.1, with our DFT code for the band edges and the permittivity, and pydefect 0.10.1 for the correction", "known_error": "Seven anion vacancies' levels were 0.6 eV from measured ones on average; formation energies were 0.5 eV off for Schottky and Frenkel pairs, nearly all in halides, and a like calculation of neutral oxygen vacancies was 0.8 eV off."}, "notes": ["In such a compound of Bi and Ti, HSE06's gap may be too wide as well as too narrow, and the levels' depths err with it. The edges' error also passes into the formation energies of charged states, and of those with a shallow or localised carrier."], "caution": "Some of these results are doubtful; see the notes after them.", "structure": {"cell": {"a": 14.673, "b": 3.805, "c": 15, "beta": 93.01}, "sites": [["Bi", "8f", 0.1788, 0.1717, 0.3197], ["Ti", "8f", 0.0522, 0.2508, 0.6403], ["Ti", "8f", 0.1464, 0.26, 0.0171], ["O", "4e", 0, 0.7718, 0.25], ["O", "8f", 0.054, 0.2496, 0.9254], ["O", "8f", 0.0786, 0.2519, 0.1285], ["O", "8f", 0.1376, 0.2469, 0.5345], ["O", "8f", 0.1839, 0.259, 0.7228], ["O", "8f", 0.2308, 0.2335, 0.9171]], "relaxed_in": "r²SCAN", "starting_structure": "a measured one from the Crystallography Open Database"}, "values": {"host_band_gap_eV": 3.6, "stable_charges": [2, 0], "further_charges_may_be_stable": true, "transition_levels": [{"charges": "+2/0", "above_valence_band_eV": 2.68, "below_conduction_band_eV": 0.91}], "formation_energy_with_fermi_level_at_valence_band_top_eV": {"+2": -3.85, "+1": -0.81, "0": 1.51}, "formation_energy_with_fermi_level_in_mid_gap_eV": -0.26, "growth_for_these_energies": {"favours_the_defect": "most", "chemical_potentials_from_elements_at_0_K_eV": {"O": -2.29}, "in_equilibrium_with": ["elemental Bi", "solid TiO₂ from the Materials Project"]}, "opposite_growth": {"chemical_potentials_from_elements_at_0_K_eV": {"O": -1.1}, "in_equilibrium_with": ["O₂ gas at 1000 K and 1 bar"], "adds_to_formation_energy_eV": 1.19}, "capture_of_a_carrier": {"charge_before": 0, "captures": "hole", "zero_phonon_line_eV": 2.32, "relaxation_energy_eV": 1.16, "mean_phonon_energy_meV": 35, "huang_rhys_factor": null, "classical_barrier_to_nonradiative_capture_eV": 0.29, "emission_peak_if_radiative_eV": 1.16, "emission_width_at_300_K_eV": 0.62}}, "ground_state": {"method": "r²SCAN", "program": "our DFT code", "energy_above_hull_meV_per_atom": 0, "magnetic_order": "none"}, "notes_on_the_results": {"notes": ["Charges from +2 to 0 were calculated, in a supercell of 102 atoms whose images lie 9.3 Å apart. There, at one mean-value k-point, away from Γ, VASP relaxed nine defect structures with PBEsol, and then, with r²SCAN, the best at each charge that the defect held. A relaxation stops, often at its first step in the second functional, once it is predicted to gain under 4 meV more in the first or 8 meV in the second, and that gain is counted. One that runs out of steps may have up to 50 meV left. The size correction (after Kumagai and Oba) uses a static permittivity of 28 to 72 by axis. Of three sites it is on the one that is lowest at a charge of +2, by 0.24 and 0.68 eV in PBEsol. Its other charges were started only there, and on another site its levels may differ. Of the six sites that O has, only three were calculated.", "Aligned by the mean electrostatic potential, HSE06's valence-band top lies 0.57 eV below r²SCAN's, and its conduction-band bottom 0.48 eV above r²SCAN's, whose gap is 2.54 eV with the supercell's settings. These values leave out spin–orbit coupling, which hardly changes the ground state's gap. Unless it is said below, a deep level stays put while those edges move, so its depth changes by that edge's shift.", "The level (+2/0) takes more than one electron at once (negative U), and there the charge +1 lies 0.36 eV higher.", "At a charge of +2, its 3 nearest Bi (at first 2.16 to 2.61 Å away) move by up to 0.7 Å outwards, and its nearest Ti (at first 2.24 Å away) moves about 0.15 Å outwards. At a charge of 0, its 3 nearest Bi (at first 2.16 to 2.61 Å away) move by up to 0.1 Å outwards and 0.2 Å inwards, and its nearest Ti (at first 2.24 Å away) moves about 0.15 Å outwards.", "At a charge of 0 the defect can capture a hole from the valence-band top, which frees 2.32 eV. The atoms then move, by 9.5 amu^½ Å in mass-weighted distance, and give 1.16 eV to phonons, so the emission peaks at 1.16 eV. Of that relaxation, 0.24 eV is the correction for the cell's size, mostly for the ions' polarisation beyond it. The motion and its forces are only those within the cell. By the forces that set off that motion, the phonons' mean energy is 35 meV, and so the Huang–Rhys factor is 33. That makes the band 0.47 eV wide at half its height in the cold, and 0.62 eV at 300 K. The two states' parabolas cross 0.29 eV up, which is the classical barrier to capture without light. Any error in HSE06's gap passes into these energies. This capture is at the level (+1/0), 2.32 eV above the valence-band top and 1.28 eV below the conduction-band bottom. That isn't among the levels above, since the state at a charge of +1 misses being stable by 0.36 eV where it comes nearest. In that state, with one unpaired electron and 70% of the atoms' spin on one Bi, its 3 nearest Bi (at first 2.16 to 2.61 Å away) move by up to 0.4 Å outwards and 0.1 Å inwards, and its nearest Ti (at first 2.24 Å away) moves about 0.15 Å outwards. Stiff modes rule the phonons' mean energy, and far softer ones the atoms' motion, so that Huang–Rhys factor can't be trusted. The hole is taken from its band's edge, though by this method it first traps itself in this crystal, by perhaps 0.21 eV, which would lower the zero-phonon line by as much. In our tests in GaN, this method's emission peaks were 0.15 to 0.9 eV too low.", "No run was made at a negative charge, since the search stops where PBEsol shows no level of the defect's own for more electrons, so such a state isn't ruled out.", "O₂ is taken as no richer than at 1000 K and 1 bar, and all else is at 0 K. With the Fermi level less than 1.93 eV above the valence-band top its energy is below zero, so it would form until it had pushed the Fermi level back.", "The remaining notes are on the crystal's structure and ground state.", "Without spin–orbit coupling, a wide gap in r²SCAN of an oxide of Bi is typically within about 10% of the measured edge of absorption."]}, "run_times": {"this_property": ["Our DFT code, r²SCAN single point (34 atoms, 24 k-points): 19 s on 4 vCPUs (AMD EPYC).", "Our DFT code, HSE06 single point with band energies (34 atoms, 24 k-points, bands at 3 k-points): 5.1 min on 16 vCPUs (AMD EPYC).", "Our DFT code, r²SCAN single point with band energies (34 atoms, 54 k-points, bands at 4 k-points): 12 s on 16 vCPUs (AMD EPYC).", "Our DFT code, r²SCAN DFPT Γ-point phonons, permittivity and Born charges with their ground state (34 atoms, 48 k-points, further k-points of its own for the field's response): 2.9 min on 16 vCPUs (AMD EPYC).", "Our DFT code, r²SCAN DFPT Γ-point phonons with their ground state (34 atoms, 150 k-points): 6.1 min on 16 vCPUs (AMD EPYC).", "pydefect, finite-size charge corrections, 13 runs: 2 to 8 s each on 4 vCPUs, summing to 34 s.", "Its runs, timed or not, include those on the perfect crystal, and any on an element, but not those behind its hull of competing phases."]}}